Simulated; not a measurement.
{"material": "amorphous Ge₁₃Sb₆Te₈₁", "family": "selector and phase-change alloys", "design": {"base": "Te", "second": "Sb", "second_percent": 6, "third": "Ge", "third_percent": 13, "fourth": null, "fourth_percent": 0}, "nominal_atomic_percent": {"Ge": 13.0, "Sb": 6.0, "Te": 81.0}, "method": "One cell of this glass, which learned potentials quenched from the melt and DFT then relaxed. One cell's values scatter about the glass's. The melts were cooled under a load, which was chosen to bring six trial glasses near their measured densities. So fast a quench leaves more disorder than a real glass has, and the composition may really crystallise or unmix. VASP then calculated the cells in r²SCAN+rVV10 at one k-point, without spin. A cell counts as relaxed if no force is over 0.15 eV/Å. A learned potential proposes how the ions follow a strain or a field, and directions in which it slides are pinned. That can leave one cell's modulus a fifth too high. The moduli are Voigt's averages, an upper bound. Neighbours are counted within 0.4 Å of the sum of their covalent radii but not across four-membered rings, and their means are over the atoms. The mean bond length averages each kind of bond's median. The formation energy is from the elements' crystals and molecules, whose runs had their own cutoff and k-meshes, with no correction. The electrons' responses are plain r²SCAN's. The spectrum is of independent electrons on a finer mesh, with the empty bands raised by HSE06's shift. Tauc's line is fitted where α is 100,000 to 400,000 per cm. The index is at 1550 nm, from that spectrum alone. The index leaves out the defects' absorption, below the Tauc gap or under 0.25 eV in r²SCAN. A nearly gapless cell's index can be a fifth from the others'.", "check_against_measurements": {"summary": "Against measurements on chalcogenide films and glasses, this method's mean error, and its root-mean-square error in a change, were: density 3% low and 4% (32 cases, and 1 with no value); Young's modulus 14% low and 20% (32 cases); index 7% high and 11% (18 cases); dielectric constant κ 4% high and 24% (8 cases, and 2 with no value); Tauc gap 22% low and 29% (27 cases). Over amorphous materials of all sorts, they were 1% high and 2% for 50 bond lengths, and 1% high and 13% for 53 coordination numbers. Between like materials the Tauc gap did no better than predicting no change. There were too few cases to judge dielectric constant κ. No formation energy or thermal conductivity was compared.", "properties": {"density": {"bar": "met", "least_change_taken_as_resolved": "10%"}, "Young's modulus": {"bar": "missed, with an error in a change of 20%, against a bar of 13% and 44% for predicting no change", "least_change_taken_as_resolved": "22%"}, "refractive index": {"bar": "missed, with an error in a change of 11%, against a bar of 3.5% and 22% for predicting no change", "least_change_taken_as_resolved": "13%"}, "mean bond length": {"bar": "missed, with an error in a change of 2.7% among films, against a bar of 2% and 22% for predicting no change", "least_change_taken_as_resolved": "4%"}, "mean coordination number": {"bar": "missed, with an error in a change of 13% (15% among films), against a bar of 10% and 69% for predicting no change", "least_change_taken_as_resolved": "17%"}}, "failed": {"Tauc gap, between like materials": "an error in a change of 29%, against a bar of 9% and 24% for predicting no change"}}, "atoms_in_the_cell": {"Ge": 13, "Sb": 6, "Te": 81}, "density_g_per_cm3": 5.632, "youngs_modulus_gpa": 19.001, "mean_coordination": 2.66, "mean_bond_length_angstrom": 2.832, "formation_energy_ev_per_atom": 0.082, "bulk_modulus_gpa": 16.674, "shear_modulus_gpa": 7.252, "failures": [], "structure_from_the_learned_potential": {"cubic_cell_side_angstrom": 15.061, "positions_angstrom": {"Ge": [[13.195, 2.283, 10.2], [2.27, 10.113, 6.137], [5.507, 8.056, 10.465], [9.769, 10.622, 5.141], [7.353, 13.105, 12.193], [1.818, 4.88, 10.904], [5.295, 4.771, 13.548], [9.537, 4.042, 3.26], [7.052, 14.478, 8.603], [10.206, 7.445, 1.617], [13.752, 9.543, 11.68], [2.09, 2.948, 14.252], [0.993, 11.433, 3.47]], "Sb": [[13.523, 10.661, 6.327], [10.559, 10.375, 13.941], [10.287, 0.118, 10.471], [5.377, 3.069, 4.274], [8.001, 11.83, 2.206], [6.464, 10.839, 7.455]], "Te": [[7.296, 10.141, 4.453], [4.883, 11.977, 12.382], [14.533, 11.93, 14.102], [11.033, 2.645, 11.701], [9.962, 0.295, 2.892], [12.775, 1.875, 5.971], [4.498, 3.092, 0.261], [1.249, 7.042, 7.809], [5.426, 11.679, 1.068], [2.282, 7.47, 10.334], [13.225, 0.465, 2.452], [11.735, 12.078, 8.144], [1.073, 9.974, 12.592], [4.179, 7.092, 13.835], [12.517, 11.839, 11.889], [9.846, 13.018, 6.243], [2.899, 4.768, 7.35], [8.416, 6.21, 11.641], [12.529, 8.438, 2.339], [8.494, 8.99, 0.496], [3.081, 14.254, 13.027], [7.922, 3.169, 5.484], [0.18, 1.921, 11.789], [12.955, 3.921, 3.962], [10.306, 5.149, 7.677], [14.002, 4.211, 12.997], [7.614, 5.834, 6.848], [1.242, 14.091, 10.91], [7.481, 3.27, 1.728], [13.536, 5.867, 1.243], [13.538, 4.624, 9.003], [1.369, 14.893, 1.949], [1.756, 12.011, 0.986], [0.711, 11.062, 8.106], [1.171, 13.949, 6.742], [13.536, 2.345, 0.257], [13.505, 8.526, 9.296], [12.448, 13.497, 0.705], [9.275, 9.735, 11.513], [4.409, 10.501, 9.593], [4.26, 2.044, 6.744], [4.271, 3.661, 11.339], [2.125, 1.127, 5.166], [8.777, 6.66, 3.719], [4.603, 5.774, 4.843], [12.808, 0.028, 8.945], [2.445, 9.106, 0.64], [0.644, 8.941, 4.399], [6.721, 9.451, 12.548], [11.861, 0.408, 13.758], [0.484, 4.786, 4.983], [1.274, 5.888, 2.384], [9.002, 1.102, 8.14], [5.386, 0.501, 10.271], [11.27, 11.013, 3.099], [14.997, 2.885, 7.309], [4.369, 8.821, 7.053], [8.288, 3.878, 10.11], [4.065, 0.036, 2.657], [1.575, 5.587, 13.564], [5.54, 13.647, 6.649], [9.039, 12.837, 14.192], [10.644, 8.905, 6.873], [14.19, 12.93, 4.658], [4.436, 8.951, 2.681], [10.793, 5.219, 0.469], [6.01, 6.531, 2.379], [9.413, 1.533, 0.467], [1.06, 3.121, 1.682], [11.548, 6.525, 5.469], [5.47, 14.403, 0.339], [7.558, 14.237, 3.837], [7.428, 0.668, 12.213], [3.165, 14.035, 8.808], [7.608, 8.282, 8.68], [3.335, 11.901, 4.552], [11.485, 6.927, 10.561], [12.461, 7.719, 13.103], [8.269, 12.437, 9.774], [7.877, 4.83, 14.036], [5.788, 4.602, 9.015]]}}, "structure_relaxed_by_dft": {"cubic_cell_side_angstrom": 15.242, "positions_angstrom": {"Ge": [[13.334, 2.307, 10.612], [2.458, 10.313, 6.197], [5.703, 8.105, 10.532], [9.915, 10.965, 4.994], [7.472, 13.111, 12.315], [1.834, 4.964, 10.982], [5.45, 4.702, 13.626], [9.388, 3.998, 3.372], [7.155, 14.57, 8.813], [10.195, 7.509, 1.661], [13.881, 9.603, 11.73], [2.178, 3.082, 14.201], [1.244, 11.627, 3.456]], "Sb": [[13.857, 11.021, 6.189], [10.737, 10.472, 14.05], [10.37, 0.091, 10.636], [5.291, 3.155, 4.241], [8.149, 11.856, 2.036], [6.538, 11.017, 7.566]], "Te": [[7.471, 10.248, 4.388], [4.915, 12.217, 12.463], [14.733, 11.92, 14.255], [11.035, 2.571, 11.902], [10.37, 0.309, 3.056], [12.695, 1.701, 6.702], [4.495, 3.184, 0.26], [1.261, 7.118, 7.764], [5.544, 11.936, 0.99], [2.356, 7.524, 10.288], [13.272, 1.341, 2.978], [11.871, 12.264, 7.894], [1.032, 9.988, 12.627], [4.321, 7.027, 13.907], [12.718, 11.943, 12.057], [9.739, 13.439, 5.876], [2.798, 4.802, 7.256], [8.546, 6.197, 11.857], [12.431, 8.566, 2.616], [8.591, 9.041, 0.36], [3.15, 14.362, 13.337], [7.787, 3.272, 5.577], [0.203, 1.887, 12.119], [12.787, 3.759, 4.376], [10.201, 5.34, 7.715], [14.174, 4.323, 13.144], [7.555, 6.046, 7.049], [1.228, 14.296, 11.177], [7.547, 2.98, 1.693], [13.694, 5.968, 1.225], [13.717, 4.577, 9.312], [1.185, 14.849, 1.572], [1.91, 11.985, 0.899], [0.798, 11.152, 8.112], [1.303, 14.002, 6.966], [13.401, 3.075, 0.458], [13.585, 8.549, 9.365], [13.324, 13.912, 1.058], [9.425, 9.739, 11.655], [4.532, 10.609, 9.655], [4.172, 1.948, 6.616], [4.272, 3.661, 11.447], [1.933, 1.044, 5.262], [8.581, 6.672, 3.665], [4.415, 5.827, 4.854], [13.027, 0.072, 9.174], [2.647, 9.12, 0.633], [0.904, 9.145, 4.424], [6.837, 9.614, 12.632], [12.462, 0.416, 14.382], [0.214, 4.532, 5.117], [1.032, 5.595, 2.443], [9.066, 1.083, 8.325], [5.597, 0.569, 10.5], [11.458, 11.187, 2.882], [15.115, 2.804, 7.582], [4.471, 8.917, 7.168], [8.308, 3.887, 10.273], [3.781, 0.068, 2.654], [1.678, 5.786, 13.623], [5.595, 13.806, 6.867], [9.279, 12.996, 14.237], [10.993, 9.54, 6.922], [14.669, 13.258, 4.514], [4.708, 9.064, 2.592], [10.823, 5.314, 0.418], [5.875, 6.505, 2.225], [9.885, 1.483, 0.583], [1.152, 2.94, 1.48], [11.152, 6.853, 5.501], [5.435, 14.688, 0.435], [7.806, 14.26, 3.751], [7.603, 0.501, 12.432], [3.165, 14.291, 9.087], [7.832, 8.425, 8.791], [3.564, 12.066, 4.614], [11.524, 6.96, 10.676], [12.622, 7.765, 13.165], [8.487, 12.522, 9.883], [8.042, 4.748, 14.301], [5.851, 4.709, 9.172]]}}, "run_times": ["melt and quench on a learned NEP in LAMMPS, and an anneal on PET-MAD-S 1.6, 6 runs (100 atoms): 604 to 1,083 s each on 4 vCPUs (AMD EPYC, Intel Xeon).", "r²SCAN+rVV10 relaxation in VASP, 6 runs (100 atoms): 1,095 to 2,800 s each on 16 vCPUs (AMD EPYC, Intel Xeon).", "r²SCAN response to a field in VASP (100 atoms): 2,198 s on 16 vCPUs (Intel Xeon).", "r²SCAN+rVV10 force constants in VASP (100 atoms): 685 s on 16 vCPUs (Intel Xeon).", "r²SCAN+rVV10 elastic constants in VASP, 6 runs (100 atoms): 974 to 2,271 s each on 16 vCPUs (AMD EPYC, Intel Xeon).", "HSE06 levels in VASP, 4 runs (100 atoms): 152 to 308 s each on 16 vCPUs (AMD EPYC, Intel Xeon).", "r²SCAN optical spectrum in VASP, 4 runs (100 atoms): 491 to 1,031 s each on 16 vCPUs (AMD EPYC, Intel Xeon).", "r²SCAN response to a field in VASP, with no result, 3 runs: 108 to 139 s each on 16 vCPUs (AMD EPYC)."]}